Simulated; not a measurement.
{"formula": "MoSb4O12", "space_group": "I4/mmm", "property": "refractive index and optical absorption", "method": {"name": "r²SCAN+U by independent particles, moved to HSE06's gap, without excitons, local fields, phonons or spin–orbit coupling", "program": "dft", "known_error": "We have no test on magnets, and in our tests on 54 other crystals with direct gaps over 1.2 eV, it missed the refractive index measured below the gap by 3% on average."}, "notes": ["Those differ slightly, which adds to the error of any difference between the runs, and can by itself fail a check.", "In a magnet one shift for all transitions is crude, and those within an ion's own shell, which colour many such crystals, are missing. If p, d or f levels of Sb form a band edge, spin–orbit coupling mixes them, which can brighten a weak or forbidden transition, though not one that parity forbids.", "Spin–orbit coupling, which is left out, may change the gap and this spectrum.", "The onsets share the error of HSE06's gap. In our one test on a magnet of a 4d or 5d metal HSE06's gap was about 2 eV wider than the measured one, and in 44 magnetic insulators of 3d metals it missed by 0.7 eV on average.", "The remaining notes are on the crystal's structure and ground state.", "The gap in r²SCAN+U may be too narrow, but a U on Mo or W can also open a gap in a crystal that is really a metal.", "r²SCAN+U can choose the wrong magnetic order, or give one to a crystal that really has none."], "caution": "Some of these results are doubtful; see the notes after them.", "values": {"refractive_index_at_long_wavelengths": 2.1, "electronic_permittivity": 4.41, "refractive_index_at_589_nm": 2.19, "refractive_index_at_589_nm_by_polarisation": {"across c": 2.17, "along c": 2.24}, "birefringence_at_long_wavelengths": 0.07, "birefringence_at_589_nm": 0.076, "abbe_number": null, "onset_of_direct_absorption_at_1_per_μm_eV": 2.9, "onset_above_band_gap_eV": 0.37, "onset_of_direct_absorption_at_10_per_μm_eV": 3.56, "direct_absorption_at_589_nm_per_μm": 0, "efficiency_of_an_ideal_solar_cell_0.5_μm_thick_by_direct_absorption_percent": 5.8}, "structure": {"cell": {"a": 7.67, "c": 7.271}, "sites": [["Mo", "2a", 0, 0, 0], ["Sb", "8f", 0.25, 0.25, 0.25], ["O", "8h", 0.3087, 0.3087, 0], ["O", "16n", 0, 0.232, 0.1749]], "relaxed_in": "r²SCAN+U (U = 2.7 eV on Mo)", "starting_structure": "a calculated one from the Alexandria database"}, "ground_state": {"method": "r²SCAN+U", "program": "dft", "energy_above_hull_meV_per_atom": 72, "magnetic_order": "antiferromagnetic"}, "notes_on_the_results": {"notes": ["Every transition is moved up by 0.23 eV, which makes the least direct gap 2.63 eV, as in HSE06. The band gap in HSE06 is 2.53 eV, and without phonons nothing is absorbed between the two.", "The transition across r²SCAN+U's least direct gap is forbidden or nearly so: its Kane energy 2|p|²/m is under 0.01 eV. The first transition at that point whose mean Kane energy is 1 eV or more lies 0.32 eV higher.", "The polarisations' onsets lie close together: their spread, from where one reaches 1 per μm to where all do, is 0.04 eV.", "Up to 10 eV, the mean ε₂, smoothed by 0.1 eV, has peaks of 4.1 at 5.3 eV, 4.1 at 6.5 eV and 3.0 at 8.7 eV.", "The mean index rises by 0.0916 from 656 to 486 nm, for an Abbe number of 13.0, which doesn't count, since the crystal absorbs at or near those wavelengths.", "Sunlight (AM1.5G) offers 5.8 mA/cm² above the band gap of 2.53 eV, of which a film 500 nm thick on a mirror, with no reflection at its front, absorbs 2.8 by direct transitions. With only the radiative loss of a perfect absorber with that gap, a film's efficiency would be 5.8%.", "The order of its spins splits polarisations that the given structure makes alike, so the spread of the onsets is unsure, and the birefringence may owe something to that order.", "HSE06 can hold up moments and open a false gap in a compound of a 4d or 5d metal that is really a metal, as many ruthenates and molybdates are."]}, "run_times": {"this_property": ["HSE06 single point with band energies (34 atoms, 18 k-points, bands at 5 k-points, spin-polarised): 1.7 min on 16 vCPUs (AMD EPYC).", "PBEsol+U single point, 2 runs (34 atoms, 9 k-points, spin-polarised): 16 to 17 s each on 4 vCPUs (AMD EPYC).", "PBEsol+U search for the lowest filling of the orbitals (34 atoms, 9 k-points, spin-polarised, light settings): 17 s on 4 vCPUs (AMD EPYC).", "HSE06 single point with band energies (34 atoms, 18 k-points, bands at 5 k-points, spin-polarised): 9.4 min on 16 vCPUs (AMD EPYC).", "r²SCAN+U single point with independent-particle optics, 2 runs (34 atoms, 108 k-points, spin-polarised): 46 s (1 k-point for the optics, 57 empty bands) and 36 min (105 empty bands, k·p interpolation between the k-points) on 16 vCPUs (AMD EPYC).", "Together these used 13 vCPU-hours."]}}